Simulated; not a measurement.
{"formula": "AgRhSe2", "space_group": "P6_3/mmc", "property": "refractive index and optical absorption", "method": {"name": "r²SCAN by independent particles, moved to HSE06's gap, without excitons, local fields, phonons or spin–orbit coupling", "program": "dft", "known_error": "In our tests on 54 crystals with direct gaps over 1.2 eV, it missed the refractive index measured below the gap by 3% on average, while Abbe numbers were about a quarter too high, and absorption near the edge was often only half the measured."}, "notes": ["The onsets share the error of HSE06's gap. In our tests on 13 compounds of Ru, Rh or Os without moments, to which it gave under 2.3 eV, HSE06's gap was always wider than the measured one, by 0.35 eV on average.", "Coordinates of k are in the reciprocal axes of the conventional cell.", "The remaining notes are on the crystal's structure and ground state.", "r²SCAN puts Cu's and Ag's filled d levels too high, so such a compound's gap is typically 0.6 to 1.1 eV too narrow, and can close."], "caution": "Some of these results are doubtful; see the notes after them.", "values": {"refractive_index_at_long_wavelengths": 3.45, "electronic_permittivity": 11.9, "refractive_index_at_589_nm": 4.3, "refractive_index_at_589_nm_by_polarisation": {"across c": 4.63, "along c": 3.68}, "birefringence_at_long_wavelengths": 0.053, "birefringence_at_589_nm": 0.943, "abbe_number": null, "onset_of_direct_absorption_at_1_per_μm_eV": 1.55, "onset_above_band_gap_eV": 0.67, "onset_of_direct_absorption_at_10_per_μm_eV": 1.75, "direct_absorption_at_589_nm_per_μm": 20, "efficiency_of_an_ideal_solar_cell_0.5_μm_thick_by_direct_absorption_percent": 14.7}, "structure": {"cell": {"a": 3.704, "c": 15.034}, "sites": [["Ag", "2c", "1/3", "2/3", 0.25], ["Rh", "2a", 0, 0, 0], ["Se", "4f", "1/3", "2/3", 0.0842]], "relaxed_in": "r²SCAN", "starting_structure": "a calculated one from the Alexandria database"}, "ground_state": {"method": "r²SCAN", "program": "dft", "energy_above_hull_meV_per_atom": 32, "magnetic_order": "none"}, "notes_on_the_results": {"notes": ["Every transition is moved up by 0.64 eV, which makes the least direct gap 1.45 eV, as in HSE06. The band gap in HSE06 is 0.88 eV, and without phonons nothing is absorbed between the two.", "The transition across r²SCAN's least direct gap, at a point near k = (0.27, 0, 0), is forbidden or nearly so: its Kane energy 2|p|²/m is under 0.01 eV. The first transition at that point whose mean Kane energy is 1 eV or more lies 0.18 eV higher.", "Some polarisation reaches 1 per μm at 1.49 eV, and at 1.65 eV all of them do, a spread of 0.16 eV. By axis, it is first reached at 1.65 eV across c and 1.49 eV along c.", "Up to 8 eV, the mean ε₂, smoothed by 0.1 eV, has peaks of 14 at 2.4 eV, 16 at 3.4 eV and 12 at 4.7 eV.", "Light of 589 nm lies above the direct gap, so the index there is the real part of a complex one, which we haven't tested and which can change fast with the wavelength. The mean index doesn't rise from 656 nm to 486, where it is 4.30 and 3.62, so it has no Abbe number.", "Sunlight (AM1.5G) offers 52.1 mA/cm² above the band gap of 0.88 eV, of which a film 500 nm thick on a mirror, with no reflection at its front, absorbs 27.9 by direct transitions. With only the radiative loss of a perfect absorber with that gap, a film's efficiency would be 14.7%. With so indirect a gap a real film also absorbs with a phonon's help, as silicon does, and could be far more efficient.", "Spin–orbit coupling, which is left out, narrows the band gap by 0.10 eV, and may move the onsets by as much."]}, "run_times": {"this_property": ["HSE06 single point with band energies (8 atoms, 128 k-points, bands at 3 k-points): 31 s on 16 vCPUs (AMD EPYC).", "HSE06 single point (8 atoms, 128 k-points): 23 s on 16 vCPUs (AMD EPYC).", "r²SCAN single point with independent-particle optics (8 atoms, 300 k-points, 112 bands, k·p interpolation between the k-points): 44 s on 4 vCPUs (AMD EPYC).", "r²SCAN single point with independent-particle optics (8 atoms, 300 k-points, 1 k-point for the optics, 23 empty bands): 14 s on 4 vCPUs (AMD EPYC).", "Together these used 18 vCPU-minutes."]}}